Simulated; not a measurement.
{"formula": "C14H20ClIrN2S", "space_group": "P-1", "property": "Mössbauer parameters", "of": {"nucleus": "193Ir"}, "method": {"name": "r²SCAN+rVV10", "program": "dft", "known_error": "These runs use's own PAW data, which differ from the ground state's."}, "notes": ["Spin–orbit coupling is left out, which can move the gradients at and beside Ir. In our tests it moved some heavy elements' by next to nothing, and Bi's in Bi₂Se₃ by over half.", "The remaining notes are on the crystal's structure and ground state.", "In a crystal of molecules, the gap in r²SCAN+rVV10 was typically 35 to 45% narrower than by G₀W₀ in our tests."], "structure": {"cell": {"a": 7.188, "b": 8.111, "c": 12.413, "alpha": 82.5, "beta": 80.97, "gamma": 89.25}, "sites": [["N", "2i", 0.1223, 0.2972, 0.1503], ["N", "2i", 0.2268, 0.5248, 0.0198], ["H", "2i", 0.0029, 0.6613, 0.2454], ["H", "2i", -0.0514, 0.7693, 0.6361], ["H", "2i", -0.0604, 0.4233, 0.3879], ["H", "2i", 0.1057, 0.8944, 0.0971], ["H", "2i", 0.1704, 0.0317, 0.618], ["H", "2i", 0.1724, 0.7241, 0.6742], ["H", "2i", 0.1284, 0.7829, 0.42], ["H", "2i", 0.2079, 0.0386, 0.8015], ["H", "2i", 0.1736, 0.317, 0.5639], ["H", "2i", 0.3264, 0.8464, 0.0223], ["H", "2i", 0.1199, 0.8379, 0.9628], ["H", "2i", 0.1938, 0.9565, 0.2545], ["H", "2i", 0.3002, 0.5662, 0.9423], ["H", "2i", 0.3246, 0.8471, 0.4708], ["H", "2i", 0.2935, 0.5452, 0.3679], ["H", "2i", 0.4139, 0.0107, 0.5829], ["H", "2i", 0.3098, 0.0738, 0.332], ["H", "2i", 0.3705, 0.2658, 0.4725], ["H", "2i", 0.3935, 0.5114, 0.5968], ["H", "2i", 0.5126, 0.9984, 0.8587], ["Ir", "2i", 0.4252, 0.3133, 0.781], ["C", "2i", 0.0363, 0.6699, 0.6685], ["C", "2i", 0.0539, 0.4038, 0.2197], ["C", "2i", 0.0644, 0.5764, 0.1896], ["C", "2i", 0.1534, 0.6369, 0.0859], ["C", "2i", 0.1766, 0.8143, 0.0401], ["C", "2i", 0.2123, 0.358, 0.0512], ["C", "2i", 0.3055, 0.0889, 0.6223], ["C", "2i", 0.2792, 0.8098, 0.3974], ["C", "2i", 0.3295, 0.0859, 0.7421], ["C", "2i", 0.316, 0.2661, 0.5604], ["C", "2i", 0.3103, 0.9525, 0.3016], ["C", "2i", 0.3821, 0.6525, 0.3692], ["C", "2i", 0.4319, 0.3811, 0.6101], ["C", "2i", 0.5091, 0.0639, 0.7766], ["S", "2i", 0.306, 0.2192, 0.9644], ["Cl", "2i", 0.4519, 0.6042, 0.7917]], "relaxed_in": "r²SCAN+rVV10", "starting_structure": "a measured one from the Crystallography Open Database"}, "values": {"sites": {"Ir": {"isomer_shift_mm_per_s": -0.31, "quadrupole_splitting_mm_per_s": 5.77, "Vzz_1e21_V_per_m2": 35.0, "asymmetry": 0.65, "Vzz_axis": "at 67° to its shortest bond (to C)"}}}, "ground_state": {"method": "r²SCAN+rVV10", "program": "dft", "energy_above_hull_meV_per_atom": 171, "magnetic_order": "none"}, "notes_on_the_results": {"notes": ["The parameters are for atoms at rest. Velocities are for the γ ray of 73 keV. The splitting has the sign of eQVzz, for the ground level's tabulated quadrupole moment Q of +751 mb (Stone, IAEA, INDC(NDS)-0833, 2021).", "By Löwdin's projections in the DFT code, Ir's d orbitals hold 7.80 electrons, and dxy + dx²−y² − (dxz + dyz)/2 − dz² is −0.52, with z along the axis of Vzz. These counts move charge from anions to cations, so they compare only between sites with like neighbours, and to about 0.03 electron. A positive imbalance makes Vzz more positive, but uneven p orbitals, which aren't counted, often outweigh it.", "The isomer shift is against Ir metal, from the density at the nucleus by a straight line that is fitted to the measured shifts of 7 sites. So few sites make the known error itself unsure, and five of them are complex ions, which we calculated in salts of our own choice.", "The remaining notes are on the crystal's structure and ground state.", "Its volume ends 7% smaller than in the measured structure from which it began. The calculation leaves out thermal and zero-point expansion."]}, "run_times": {"this_property": ["r²SCAN+rVV10 single point with electric field gradients (78 atoms, 72 k-points): 2.1 min on 4 vCPUs (Intel Xeon).", "r²SCAN+rVV10 single point (78 atoms, 72 k-points): 53 s on 16 vCPUs (AMD EPYC).", "Together these used 23 vCPU-minutes."]}}